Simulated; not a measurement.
{"formula": "Nd2(C3H2O6)3·6H2O", "space_group": "R32", "property": "piezoelectric response", "method": {"name": "r²SCAN+rVV10, from the Berry phases and stresses of strained cells, the Born charges and the vibrations at Γ, at 0 K, with the response to a field in r²SCAN", "program": "our DFT code", "known_error": "In our tests of r²SCAN on three crystals like wurtzite, d₃₃ was 2 to 20% from the measured one, and a soft crystal's coefficients, or those whose electrons' and atoms' parts largely cancel, can be much further off; none of those tests used our PAW files with 4f in the core."}, "notes": ["The H nuclei's zero-point motion is left out, and can change the response greatly where a hydrogen bond is short or a group of atoms turns easily.", "The coefficients are the independent ones of one domain, in Voigt's notation, with x along a and y in the plane of a and b. e is for a held strain, and d for a free crystal. Both change sign in the inverted crystal.", "The remaining notes are on the crystal's structure and ground state.", "Nd is calculated as trivalent, with its 4f electrons held in the core, so their moment and levels are left out. Its PAW file is pslibrary's, regenerated with an added f projector that was set by agreement with VASP.", "The gap in r²SCAN+rVV10 is usually too narrow, but the 4f levels that are left out, above all Pr's and Tb's, can really lie inside a wide gap, and make the real one narrower still."], "caution": "Some of these results are doubtful; see the notes after them.", "structure": {"cell": {"a": 9.672, "c": 20.684}, "sites": [["Nd", "6c", 0, 0, 0.2307], ["H", "18f", 0.0261, 0.8333, 0.6457], ["H", "18f", 0.089, 0.8424, 0.873], ["H", "18f", 0.0706, 0.5682, 0.7875], ["C", "9d", 0.4637, 0, 0], ["C", "18f", 0.0215, 0.3095, 0.3929], ["O", "18f", 0.0112, 0.8289, 0.1477], ["O", "18f", 0.0362, 0.2727, 0.7608], ["O", "18f", 0.0578, 0.4912, 0.2661], ["O", "18f", 0.0561, 0.8566, 0.3191]], "relaxed_in": "r²SCAN+rVV10", "starting_structure": "a measured one from the Crystallography Open Database"}, "values": {"largest_longitudinal_e_C_per_m2": null, "largest_longitudinal_d_pC_per_N": null, "largest_shear_d_pC_per_N": null, "size_of_hydrostatic_d_pC_per_N": null, "largest_longitudinal_g_mV_m_per_N": null, "largest_thickness_coupling_k2_percent": null, "largest_shear_thickness_coupling_k2_percent": null, "largest_clamped_film_e31f_C_per_m2": null, "largest_harvesting_figure_GPa": null, "e_C_per_m2": null, "d_pC_per_N": null}, "ground_state": {"method": "r²SCAN+rVV10", "program": "our DFT code", "energy_above_hull_meV_per_atom": 69, "magnetic_order_without_4f_moments": "none"}, "notes_on_the_results": {"notes": ["The numbers that follow are only as calculated, and are too unsure to count as results. A small error in the forces would change the coefficients e by more than a quarter, mostly through the vibration at 48 cm⁻¹. That vibration's kinetic energy is 91% O.", "Piezoelectric stress coefficients, with x along a and y in the plane of a and b: e₁₁ = −0.07 and e₁₄ = −0.03 C/m². Strain coefficients, for a free crystal, as calculated but too unsure to count: d₁₁ = −4.2 and d₁₄ = −4.1 pC/N.", "Elastic constants, with the atoms free and no field: C₁₁ = 65.4, C₁₂ = 40.0, C₁₃ = 31.2, C₃₃ = 43.5, C₄₄ = 25.6 and C₁₄ = −8.5 GPa.", "The longitudinal e is largest in size along a, at −0.07 C/m². Of that, −0.08 comes from the electrons with the atoms held, and +0.01 from the atoms' shifts.", "A plate's most nearly longitudinal thickness vibration has a coupling k² of up to 0.2%, with the plate's normal along a. Along it, the static permittivity with the cell held is 5.0, and the stiffness against stretching is 65 GPa. A shear thickness vibration's k² is too unsure to count as a result, since a small error in the forces would change it by more than a quarter.", "In a film that its substrate holds in the plane, the transverse coefficient e₃₁,f, which is the charge on its faces for a stretch in the plane, is up to 0.14 C/m² in size, with the film's normal along a. With that normal, e₃₁,f is +0.14 C/m² for a stretch along (x, y, z) = (0.00, 0.92, −0.39), against +0.02 for one across that. Of the +0.14, +0.13 comes from the electrons with the atoms held, and +0.01 from the atoms' shifts. The harvesting figure e₃₁,f²/ε is up to 0.41 GPa, with the normal along a, where the film's relative permittivity is 5.0.", "The strain coefficients d are too unsure to count one by one, since together they would change by more than a quarter with C₁₁, C₂₂, … C₆₆ each 1 GPa stiffer and the vibrations stiffer by their likely error. Most of that change comes from the vibrations, the lowest of which is at 48 cm⁻¹. So stiffened, the largest longitudinal d would be 2.1 pC/N, a plate's largest voltage coefficient g would be 47.9 mV m/N and the largest shear coefficient would be 4.6 pC/N. The crystal isn't polar, so an equal pressure on all sides gives no polarisation.", "No total e here reaches 0.1 C/m², and two programs' values can differ by 0.02 C/m², so e and the figures that follow from it are rough.", "Those oversensitive figures came out as follows: the shear k² 1.5%, the largest longitudinal d 4.2 pC/N, a plate's largest g 93.2 mV m/N and the largest shear coefficient 8.9 pC/N."]}, "run_times": {"this_property": ["Our DFT code, r²SCAN+rVV10 finite-difference Γ-point phonons with their ground state (53 atoms, 3×3×3 k-mesh): 73 min on 16 vCPUs (Intel Xeon).", "Our DFT code, r²SCAN DFPT permittivity and Born charges with their ground state (53 atoms, 3×3×3 k-mesh): 3.5 min on 16 vCPUs (AMD EPYC).", "Our DFT code, r²SCAN+rVV10 single point with Berry-phase polarisation, 5 runs (53 atoms, 3×3×3 k-mesh): 9 to 27 s each on 16 vCPUs, summing to 68 s.", "Together these used 21 vCPU-hours."]}}